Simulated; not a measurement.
{"formula": "AgPdTi2F11", "space_group": "C2/m", "property": "lattice thermal conductivity", "of": {"temperature_K": 300}, "method": {"name": "harmonic phonons by finite displacements in r²SCAN", "program": "Our DFT code for the forces and phonopy 4.13 for the interpolation, with our own scripts for the force constants and sums", "known_error": "In our tests of r²SCAN, 11 of 136 crystals with a measured structure had an imaginary mode, and in 7 crystals whose lowest mode was at 20i to 73i cm⁻¹, VASP's lay within 9 cm⁻¹ of it."}, "notes": ["Its magnetic state has less symmetry than its space group, as has any distortion that comes with it, which can split modes, and where it makes two kinds of one named point, the softer is listed.", "The remaining notes are on the crystal's structure and ground state.", "r²SCAN can choose the wrong magnetic order, or give one to a crystal that really has none."], "caution": "Some of these results are doubtful; see the notes after them.", "values": {"conductivity_W_per_m_K": null}, "structure": {"cell": {"a": 9.153, "b": 6.783, "c": 7.443, "beta": 116.29}, "sites": [["Ag", "2a", 0, 0, 0], ["Pd", "2c", 0, 0, 0.5], ["Ti", "4i", 0.493, 0, 0.7641], ["F", "2d", 0, 0.5, 0.5], ["F", "4g", 0, 0.3392, 0], ["F", "4i", 0.2651, 0, 0.6575], ["F", "4i", 0.288, 0, 0.1107], ["F", "8j", 0.0178, 0.2236, 0.3043]], "relaxed_in": "r²SCAN", "starting_structure": "a calculated one from the Open Quantum Materials Database"}, "ground_state": {"method": "r²SCAN", "program": "our DFT code", "energy_above_hull_meV_per_atom": 31, "magnetic_order": "antiferromagnetic"}, "notes_on_the_results": {"notes": ["No conductivity was calculated, since the Boltzmann equation needs every phonon to be real.", "There are imaginary modes at 2 of the 8 wavevectors that were calculated. The lowest calculated mode is 25i cm⁻¹ at Γ. It has 100% of its kinetic energy on F. F moves furthest. So the crystal would distort at 0 K, unless zero-point motion prevents it. Heat can make such a structure stable, which harmonic phonons can't show.", "The remaining notes are on the crystal's structure and ground state.", "Without a U, the gap in r²SCAN of a compound with moments on an open d shell can be several times too narrow."]}, "run_times": {"this_property": ["Our DFT code, r²SCAN single point, 226 runs (spin-polarised): from 38 s (30 atoms, 72 k-points) to 2.9 min (60 atoms, 36 k-points) on 16 vCPUs, summing to 6.4 h.", "Our DFT code, PBEsol+U single point, 2 runs (30 atoms, spin-polarised): 13 s (24 k-points) and 41 s (112 k-points) on 16 vCPUs (AMD EPYC).", "Our DFT code, PBEsol+U relaxation (30 atoms, 24 k-points, spin-polarised, 7 steps): 25 s on 16 vCPUs (AMD EPYC).", "Our DFT code, PBEsol+U single point with band energies, 3 runs (30 atoms, 112 k-points, spin-polarised): from 44 s (bands at 30 k-points) to 63 s (bands at 107 k-points) on 16 vCPUs (AMD EPYC), summing to 2.6 min.", "Our DFT code, PBEsol+U DFPT permittivity and Born charges with their ground state (30 atoms, 60 k-points, further k-points of its own for the field's response, spin-polarised): 3.6 min on 16 vCPUs (AMD EPYC).", "phonopy, phonon spectrum and thermal properties from given force constants (15 atoms): 7 s on 4 vCPUs (AMD EPYC).", "phonopy, phonon density of states from given force constants (15 atoms): 4 s on 4 vCPUs (AMD EPYC).", "Together these used 105 vCPU-hours."]}}